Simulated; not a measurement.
{"formula": "Ca2Pt4Zn5", "space_group": "Fmmm", "property": "plasma frequency and Fermi velocity", "method": {"name": "r²SCAN", "program": "The DFT code and BoltzTraP2 26.3.1", "known_error": "In our tests on 28 metals, its plasma frequencies missed the measured ones by 13% in the median and were mostly too high, most of all in the magnets Fe and FeSn, at 1.7 and 2.6 times the measured."}, "notes": ["BoltzTraP2 interpolated the bands from 1330 irreducible k-points. The sums over the Fermi surface are at 300 K, without spin–orbit coupling. The plasma frequency is Drude's, unscreened. All electrons are taken to have one mean free path λ, which isn't calculated. Correlations that make electrons heavier are left out."], "structure": {"cell": {"a": 5.377, "b": 9.462, "c": 15.873}, "sites": [["Ca", "8i", 0, 0, 0.3503], ["Pt", "16m", 0, 0.1554, 0.1272], ["Zn", "4a", 0, 0, 0], ["Zn", "8e", 0.25, 0.25, 0], ["Zn", "8f", 0.25, 0.25, 0.25]], "relaxed_in": "r²SCAN", "starting_structure": "a calculated one from the Alexandria database"}, "values": {"plasma_frequency_eV": 3.9, "rms_fermi_velocity_1e5_m_per_s": 7.06, "resistivity_times_mean_free_path_1e-16_ohm_m2": 24.4, "lowest_plasma_frequency_eV": 2.15, "highest_plasma_frequency_eV": 5.56, "resistivity_times_mean_free_path_along_best_axis_1e-16_ohm_m2": 13.2, "resistivity_times_mean_free_path_along_worst_axis_1e-16_ohm_m2": 62.0}, "ground_state": {"method": "r²SCAN", "program": "dft", "energy_above_hull_meV_per_atom": 74, "magnetic_order": "none"}, "notes_on_the_results": {"notes": ["The plasma frequency is 5.56 eV along c, 3.18 along b and 2.15 along a, with a root mean square of 3.90. On their own k-mesh, these sums have 0.21 states per eV and atom at the Fermi level.", "The resistivity times λ is 13.2 × 10⁻¹⁶ Ω m² along c, 32.2 along b and 62.0 along a, with a harmonic mean of 24.4."]}, "run_times": {"this_property": ["r²SCAN single point with band energies, 7 runs (11 atoms, 240 k-points): from 11 s (bands at 72 k-points) to 38 s (bands at 1,330 k-points) on 16 vCPUs (AMD EPYC), summing to 2.5 min.", "BoltzTraP2, band interpolation and Boltzmann transport, 4 runs (11 atoms): from 4 s (6 bands, 72 irreducible k-points) to 12 s (7 bands, 1,330 irreducible k-points) on 4 vCPUs (AMD EPYC), summing to 30 s.", "Together these used 42 vCPU-minutes."]}}